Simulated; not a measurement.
{"formula": "Ca5Zn3", "space_group": "I4/mcm", "property": "core-level shift in X-ray photoemission", "of": {"line": "Ca 2p", "reference": "calcium, in space group 225"}, "method": {"name": "r²SCAN without spin–orbit coupling, with a core electron lifted to the Fermi level on one atom in a supercell of 64 atoms, and the valence electrons relaxed (ΔSCF). Our own script subtracts the reference crystal's result", "program": "VASP 6.6.1", "known_error": "Our only tests on magnets were ten lines of Fe, Co, Ni, NiO, Co₃Sn₂S₂, CuBi₂O₄ and VN (to which r²SCAN gives moments), of which divalent Cu's lay 1.5 eV below the measured one, and the others from 0.7 below to 0.4 above, while in ionic oxides without moments most lines were about 1 eV too high."}, "notes": ["The sites of Ca are numbered as the structure lists them, and a value without a site is the mean over its atoms.", "A positive shift is a higher binding energy than the reference's. The initial-state part is from the level's depth in the ground state, and the screening part is positive where the hole is screened less well than in the reference. Satellites, vibrations and surfaces are left out.", "The level's depth is from the crystal's own cell, and the screening part from two runs of the supercell with the same settings, with the hole and without. There the hole's atom is a species of its own, and the others may have softer PAW files.", "The reference was calculated at its measured structure."], "caution": "The crystal's structure or ground state is in some doubt; see the notes after the results.", "values": {"binding_energy_from_the_fermi_level_eV": 345.77, "binding_energy_shift_eV": -0.43, "initial_state_part_eV": -0.51, "screening_part_eV": 0.07, "binding_energy_from_the_fermi_level_by_site_eV": {"Ca1": 345.76, "Ca2": 345.77}, "binding_energy_shift_by_site_eV": {"Ca1": -0.44, "Ca2": -0.43}, "initial_state_part_by_site_eV": {"Ca1": -0.52, "Ca2": -0.5}, "screening_part_by_site_eV": {"Ca1": 0.08, "Ca2": 0.07}, "counted_from": "the Fermi level", "reference_counted_from": "the Fermi level"}, "structure": {"cell": {"a": 7.784, "c": 15.521}, "sites": [["Ca", "4c", 0, 0, 0], ["Ca", "16l", 0.1735, 0.6735, 0.1471], ["Zn", "4a", 0, 0, 0.25], ["Zn", "8h", 0.3868, 0.8868, 0]], "relaxed_in": "r²SCAN", "starting_structure": "a calculated one from the Materials Project"}, "ground_state": {"method": "r²SCAN", "program": "our DFT code", "energy_above_hull_meV_per_atom": 0, "magnetic_order": "ferromagnetic"}, "notes_on_the_results": {"notes": ["The spins were started in the crystal's ferromagnetic order. The reference, calcium, is calculated with no moments allowed, so any shift includes what the moments themselves do. The hole changes its atom's valence moment from 0.0 to 0.8 μB at Ca2. A real line then has satellites, and this is the energy of its best screened part.", "The remaining notes are on the crystal's structure and ground state.", "DFT often gives a metal weak moments that the real one lacks, so this one's may not be real."]}, "run_times": {"this_property": ["VASP, r²SCAN ground state with its core levels, 2 runs: 11 s (1 atom, 17×17×17 k-mesh) and 25 min (16 atoms, 200 k-points, spin-polarised) on 16 vCPUs.", "VASP, r²SCAN ΔSCF core-level binding energy from a ground state and a core-hole run, 3 runs: from 15 min (27 atoms, 3×3×3 k-mesh) to 5.1 h (64 atoms, 18 k-points, spin-polarised) on 16 vCPUs (AMD EPYC), summing to 6.4 h.", "Together these used 109 vCPU-hours.", "Its runs, timed or not, include those on its reference."]}}